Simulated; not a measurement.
{"formula": "Tl2Pt(IO3)6", "space_group": "R-3", "property": "electric field gradients and quadrupole couplings", "method": {"name": "r²SCAN", "program": "dft", "known_error": "In our tests on 74 crystals, 83 quadrupole couplings of various elements lay typically 10% from the measured ones, and within 25% four times in five, though small ones can be far off."}, "notes": ["The gradients are for atoms at rest. Vzz is the tensor's principal value of largest size. A coupling is the size of eQVzz/h, for the isotope's tabulated quadrupole moment Q (Stone, IAEA, INDC(NDS)-0833, 2021). A site's number counts its element's sites in the structure's order.", "Spin–orbit coupling is left out, which can move the gradients at and beside Tl, Pt and I. In our tests it moved some heavy elements' by next to nothing, and Bi's in Bi₂Se₃ by over half.", "We haven't compared a gradient at Tl with measurement, so the known error doesn't cover it.", "The remaining notes are on the crystal's structure and ground state.", "In our tests on compounds of Rh, Ir, Pd, Pt or Au with oxygen or a halogen, the gap in r²SCAN was typically 30 to 50% narrower than HSE06's, which may itself be too wide."], "caution": "Some of these results are doubtful; see the notes after them.", "structure": {"cell": {"a": 11.423, "c": 11.469}, "sites": [["Tl", "6c", 0, 0, 0.3327], ["Pt", "3a", 0, 0, 0], ["I", "18f", 0.0222, 0.4131, 0.7748], ["O", "18f", 0.0475, 0.57, 0.3615], ["O", "18f", 0.0613, 0.5347, 0.122], ["O", "18f", 0.0747, 0.9152, 0.1074]], "relaxed_in": "r²SCAN", "starting_structure": "a guess, made by putting other elements into another crystal's structure, and relaxing or resizing it with learned potentials"}, "values": {"sites": {"Tl": {"Vzz_1e21_V_per_m2": 3.92, "asymmetry": 0.0}, "Pt": {"Vzz_1e21_V_per_m2": null}, "I": {"Vzz_1e21_V_per_m2": -54.5, "asymmetry": 0.33, "Vzz_axis": "at 54° to its shortest bond (to O)", "isotope": "127I", "quadrupole_coupling_size_MHz": 907, "highest_NQR_line_MHz": 267}, "O1": {"Vzz_1e21_V_per_m2": 13.9, "asymmetry": 0.05, "isotope": "17O", "quadrupole_coupling_size_MHz": 8.58, "highest_NQR_line_MHz": 2.57}, "O2": {"Vzz_1e21_V_per_m2": 15.6, "asymmetry": 0.18, "isotope": "17O", "quadrupole_coupling_size_MHz": 9.63, "highest_NQR_line_MHz": 2.87}, "O3": {"Vzz_1e21_V_per_m2": 14.2, "asymmetry": 0.83, "isotope": "17O", "quadrupole_coupling_size_MHz": 8.78, "highest_NQR_line_MHz": 2.39}}}, "ground_state": {"method": "r²SCAN", "program": "dft", "energy_above_hull_meV_per_atom": 0, "magnetic_order": "none"}, "notes_on_the_results": {"notes": ["In 10²¹ V/m², Vzz comes out as −3.16 (asymmetry 0.00) at Pt. That isn't given as a value, since it's what is left of large parts that cancel, on which our codes have disagreed.", "By Löwdin's projections, I's p orbital along the axis of Vzz holds 1.14 electrons, and the two across it 0.85 each on average. These counts move charge from anions to cations, so they compare only between sites with like neighbours, and to about 0.03 electron. In our tests such counts followed large changes of a gradient, but not always those of about 10%.", "Where the asymmetry is near 1, Vzz's sign and axis say little."]}, "run_times": {"this_property": ["r²SCAN single point with electric field gradients (27 atoms, 100 k-points): 6 s on 16 vCPUs (AMD EPYC).", "r²SCAN single point (27 atoms, 100 k-points): 8 s on 16 vCPUs (AMD EPYC).", "Together these used 3.7 vCPU-minutes."]}}